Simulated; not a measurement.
{"formula": "GaNbO4", "space_group": "I-4", "property": "relaxed structure and formation energy", "method": {"name": "r²SCAN+rVV10", "program": "dft", "known_error": "On compounds with a large volume per atom in our tests, it missed measured formation enthalpies by 0.06 eV per atom and volumes by 1.7% on average. Its competing phases and elements may have used any of our builds. Put on one zero, their energies agreed within 0.13 meV per atom in nine of ten, but about one magnetic run in fifty ended in another state."}, "notes": ["The hull is built from a list of measured and predicted phases of these elements, in the same method. Most of those were relaxed by a learned potential and then loosely by DFT, which in a few left the potential's cell as it was.", "In our tests the cohesive energies of 22 transition metals missed by 0.4 eV per atom on average, and a compound carries its elements' errors in proportion.", "The formation energy is relative to α-Ga, bcc Nb and O₂ molecules.", "In a wide-gap oxide of Ti, V, Nb, Ta, Mo or W, the gap in r²SCAN+rVV10 is typically 0 to 15% below the measured edge of absorption, by our tests."], "caution": "Some of these results are doubtful; see the notes after them.", "structure": {"cell": {"a": 5.783, "c": 8.394}, "sites": [["Ga", "2a", 0, 0, 0], ["Nb", "2c", 0, 0.5, 0.25], ["O", "8g", 0.0657, 0.2484, 0.1245]], "relaxed_in": "r²SCAN+rVV10", "before_relaxation": {"source": "a calculated one from the Alexandria database", "space_group": "I-4", "cell": {"a": 5.963, "c": 8.533}, "sites": [["Ga", "2a", 0, 0, 0], ["Nb", "2c", 0, 0.5, 0.25], ["O", "8g", 0.0393, 0.248, 0.1242]]}}, "values": {"formation_energy_eV_per_atom": -2.417, "energy_above_hull_meV_per_atom": 209, "cohesive_energy_eV_per_atom": 5.95, "band_gap_eV": 5.5, "gap_is_direct": true, "least_direct_gap_eV": 5.5, "density_g_per_cm3": 2.68, "volume_Å3_per_atom": 23.39, "magnetic_order": "none", "dimensions_of_bonding": 3, "is_polar": false, "nearest_neighbours_Å": {"Ga–O": 1.82, "Nb–O": 1.84}, "neighbours": {"Ga": "4 O at 1.82 Å [GaO₄ tetrahedron]", "Nb": "4 O at 1.84 Å [NbO₄ tetrahedron]", "O": "1 Ga at 1.82 Å and 1 Nb at 1.84 Å (Ga–O–Nb 156°)"}, "shortest_distances_of_other_pairs_Å": {"Ga–Nb": 3.57}, "lowest_mixture_of_other_formulas": [{"formula": "Nb2O5", "space_group": "C2/c", "share_of_atoms": 0.583, "formation_energy_eV_per_atom": -2.932, "structure_is_from": "the Materials Project"}, {"formula": "Ga2O3", "space_group": "C2/m", "share_of_atoms": 0.417, "formation_energy_eV_per_atom": -2.147, "structure_is_from": "the Materials Project"}], "energy_above_that_mixture_meV_per_atom": 188}, "measured": ["Measured on NbGaO4 (C2): volume 12.59 Å³/atom (diffraction)."], "notes_on_the_results": {"notes": ["DFT reaches this structure both by itself and after a learned potential has taken the relaxation's first steps. No distortion of lower symmetry was looked for, except any that an order of spins or orbitals brings, so the crystal may be unstable against one.", "Through its 4 O, Ga shares corners with 4 Nb. Through its 4 O, Nb shares corners with 4 Ga.", "The crystal lies 209 meV per atom above another structure of this formula, one built by analogy with a form of InNbO₄, in space group P2/c. That structure has a formation energy of −2.625 eV per atom and 10.5 Å³ per atom, and is listed with 12 atoms in its primitive cell. On its own mesh of k-points, that structure's gap is 3.7 eV in r²SCAN+rVV10.", "Another structure of this formula, one from the Materials Project in space group C2/m, lies 188 meV per atom below the crystal.", "No moments survive from a start with parallel spins.", "The band gap is direct, at Γ."]}, "run_times": {"relaxation_and_ground_state": ["The learned potential PET-MAD, first guess at the structure, which DFT may not use (6 atoms): 12 s on 4 vCPUs (AMD EPYC).", "r²SCAN+rVV10 single point, 3 runs (6 atoms): from 8 s (4×4×4 k-mesh, spin-polarised) to 14 s (300 k-points) on 4 vCPUs (AMD EPYC), summing to 35 s.", "r²SCAN+rVV10 relaxation, 3 runs (6 atoms, 4×4×4 k-mesh): from 10 s (3 steps) to 15 s (7 steps) on 4 vCPUs (AMD EPYC), summing to 36 s.", "r²SCAN+rVV10 single point with band energies, 2 runs (6 atoms, 4×4×4 k-mesh): 8 s (bands at 3 k-points) and 14 s (bands at 75 k-points) on 4 vCPUs (AMD EPYC).", "Together these used 7.0 vCPU-minutes."]}}